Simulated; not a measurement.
{"formula": "La2AlGe2", "space_group": "C2/m", "property": "optical response and colour of a metal", "method": {"name": "r²SCAN", "program": "dft", "known_error": "In our tests on 21 metals, its reflectance near 633 nm missed the measured one by 4 percentage points in the median, but by 19 to 28 in copper, TiN and AuAl₂, and in an earlier test by 38 in VN."}, "notes": ["The spectrum is that of independent particles, without local fields or spin–orbit coupling. The free electrons' damping isn't calculated, but taken as 0.1 eV. The transitions between bands are smeared by 0.1 eV, and their lifetimes, which would smooth peaks and dips, are left out.", "A reflectance is a flat surface's at normal incidence, and the colour is that of its mirror reflection in daylight. They and ε are means over polarisations. The film is free-standing and has that mean ε, and the sunlight is AM1.5G. The sphere is far smaller than the wavelength, and a value for a range is a mean over photon energy. The dip is the lowest clear local minimum from 390 to 750 nm, and its place is only rough.", "r²SCAN misplaces the f levels of La, so the transitions from or to them are unreliable.", "The lowest plasmon is taken as the first energy at which ε₁ rises through zero with an ε₂ under 2, or under 5 if that zero is sharp. The strongest peak of energy loss can lie far higher. Over 8 eV ε₁ often grazes zero, so the plasmon can be many eV wide, and another zero could have counted. Its energy hasn't been tested against measurement."], "values": {"unscreened_plasma_energy_of_free_electrons_eV": 2.1, "least_unscreened_plasma_energy_over_polarisations_eV": 1.92, "polarisation_of_plasmon_and_onset": "in the direction in which the crystal conducts best", "lowest_plasmon_eV": 13.3, "interband_onset_eV": null, "reflectance_percent": {"450 nm": 47, "550 nm": 47, "633 nm": 48, "650 nm": 48}, "permittivity_at_633_nm": {"ε1": 5.9, "ε2": 19}, "dip_in_reflectance": {"wavelength_nm": 400, "reflectance_percent": 46}, "interband_ε2": {"0.5 eV": 47, "0.75 eV": 33, "1 eV": 24, "1.25 eV": 21, "1.5 eV": 19, "2 eV": 18, "3 eV": 15, "5 eV": 9.1}, "colour_CIELAB": {"L*": 74, "a*": 1, "b*": 1, "C*": 1}, "sunlight_absorbed_by_an_opaque_piece_percent": 50, "daylight_through_a_10_nm_film_percent": 26, "width_of_hyperbolic_range_eV": 0.0, "absorption_of_a_small_sphere_in_water_um2_per_um3": {"400 to 700 nm": 14, "700 to 1350 nm": 5.8}, "mean_interband_ε2_from_800_to_2500_nm": 27}, "structure": {"cell": {"a": 11.515, "b": 4.313, "c": 11.001, "beta": 111.28}, "sites": [["La", "4i", 0.0906, 0, 0.4113], ["La", "4i", 0.2998, 0, 0.8547], ["Al", "4i", 0.4425, 0, 0.1969], ["Ge", "4i", 0.0526, 0, 0.9192], ["Ge", "4i", 0.3413, 0, 0.3594]], "relaxed_in": "r²SCAN", "starting_structure": "a calculated one from the Alexandria database"}, "ground_state": {"method": "r²SCAN", "program": "dft", "energy_above_hull_meV_per_atom": 34, "magnetic_order": "none"}, "notes_on_the_results": {"notes": ["The free electrons' plasma energy is 2.10 eV (2.3 at 30° from c, 2.1 along b and 1.9 at 52° from a). The plasmon is given for light polarised in the direction in which the crystal conducts best. That polarisation's ε₁ first rises through zero at 0.36 eV, but with an ε₂ of 64 that is too damped to count as a plasmon. The lowest zero that is sharp, or has little loss, is the plasmon at 13.30 eV.", "For light polarised in the direction in which the crystal conducts best, the ε₂ of the transitions between bands is already over 1 at 0.3 eV, the lowest energy that is looked at, so no onset is given. A clear window, in which it stays under 1 just above the plasmon, is looked for only where the plasmon lies under 5 eV.", "At 633 nm, depending on the polarisation, the reflectance runs from 45 to 53%, a contrast of 8 points.", "The absorption of a small sphere of it in water has no strong, clear peak between 0.5 and 5 eV, but rises to 58 μm² per μm³ by 5 eV. The sphere's plasmon needs ε₁ near −3.5 and a small ε₂.", "From 2.85 eV to 4.46 eV, ε₁ is negative for one polarisation and positive for another, and that is the widest of several such stretches. But to count as hyperbolic it has to be larger in size than ε₂ in both, and no such range is 0.05 eV wide. Within that stretch it comes nearest at 3.62 eV, where ε is −3.8 + 18i at 22° from c and 2.2 + 11i at 43° from a."]}, "run_times": {"this_property": ["r²SCAN single point with independent-particle optics (10 atoms, 240 k-points, 120-point k-mesh for the optics, 173 bands, k·p interpolation between the k-points): 48 s on 16 vCPUs (Intel Xeon)."]}}